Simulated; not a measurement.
{"formula": "Ni15RhZn4", "space_group": "P4/mmm", "property": "plasma frequency and Fermi velocity", "method": {"name": "r²SCAN", "program": "The DFT code and BoltzTraP2 26.3.1", "known_error": "In our tests on 28 metals, its plasma frequencies missed the measured ones by 13% in the median and were mostly too high, most of all in the magnets Fe and FeSn, at 1.7 and 2.6 times the measured."}, "notes": ["BoltzTraP2 interpolated the bands from 1520 irreducible k-points. The sums over the Fermi surface are at 300 K, without spin–orbit coupling. The plasma frequency is Drude's, unscreened. All electrons are taken to have one mean free path λ, which isn't calculated. Correlations that make electrons heavier are left out.", "These are the figures of the magnetic order that is given, and can change much with that order.", "The remaining notes are on the crystal's structure and ground state.", "r²SCAN can give a metal moments that are too large, or that the real one lacks, and can choose the wrong order."], "caution": "The crystal's structure or ground state is in some doubt; see the notes after the results.", "structure": {"cell": {"a": 3.553, "c": 17.589}, "sites": [["Ni", "1a", 0, 0, 0], ["Ni", "2e", 0, 0.5, 0.5], ["Ni", "2g", 0, 0, 0.2012], ["Ni", "2g", 0, 0, 0.4005], ["Ni", "4i", 0, 0.5, 0.1016], ["Ni", "4i", 0, 0.5, 0.3011], ["Rh", "1c", 0.5, 0.5, 0], ["Zn", "2h", 0.5, 0.5, 0.2027], ["Zn", "2h", 0.5, 0.5, 0.4007]], "relaxed_in": "r²SCAN", "starting_structure": "a calculated one from the Alexandria database"}, "values": {"plasma_frequency_eV": 4.03, "rms_fermi_velocity_1e5_m_per_s": 3.15, "resistivity_times_mean_free_path_1e-16_ohm_m2": 12.1, "lowest_plasma_frequency_eV": 3.44, "highest_plasma_frequency_eV": 4.29, "resistivity_times_mean_free_path_along_best_axis_1e-16_ohm_m2": 10.1, "resistivity_times_mean_free_path_along_worst_axis_1e-16_ohm_m2": 20.0, "spin_polarisation_of_current_percent": 36}, "ground_state": {"method": "r²SCAN", "program": "dft", "energy_above_hull_meV_per_atom": 37, "magnetic_order": "ferromagnetic"}, "notes_on_the_results": {"notes": ["The plasma frequency is 4.29 eV in the ab plane and 3.44 along c, with a root mean square of 4.03.", "The resistivity times λ is 10.1 × 10⁻¹⁶ Ω m² in the ab plane and 20.0 along c, with a harmonic mean of 12.1.", "The mean plasma frequency is 3.32 eV for the majority spin and 2.28 eV for the minority spin, which add in squares. In these sums the two spins have 0.13 and 0.57 states per eV and atom, with root-mean-square velocities of 6.06 and 1.97 × 10⁵ m/s. With one relaxation time, the current's spin polarisation is 36%, in favour of the majority spin.", "The remaining notes are on the crystal's structure and ground state.", "The ground state leaves out spin–orbit coupling, which is strong on Rh, and can change or remove the moments, and with them the order and any gap."]}, "run_times": {"this_property": ["r²SCAN single point with band energies, 22 runs (20 atoms, 1,014 k-points, spin-polarised): from 50 s (bands at 127 k-points) to 2.8 min (bands at 217 k-points) on 16 vCPUs, summing to 43 min.", "BoltzTraP2, band interpolation and Boltzmann transport, 5 runs (20 atoms, 36 bands): from 12 s (45 irreducible k-points) to 36 s (1,520 irreducible k-points) on 4 vCPUs (AMD EPYC), summing to 1.7 min.", "Together these used 12 vCPU-hours."]}}